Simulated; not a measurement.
{"material": "amorphous SiO₂/largely crystalline HfO₂ with an oxide layer of 75% V and 25% Sc", "family": "dipole layers between amorphous silica and largely crystalline hafnia", "design": {"dopant": "V", "codopant": "Sc", "share": 25}, "added_cations_1e14_per_cm2": {"Sc": 1.81, "V": 5.44}, "method": "Learned potentials made this structure. NEP89 quenched the two films, and PET-MAD relaxed them, and then, with every mass set to 25 u, melted the middle of the stack at 5000 K, held it at 3200 K for 4.5 ps, cooled it to 1400 K in 9 ps and then to 100 K, and relaxed it. r²SCAN at 500 eV (PAW, Γ point, dipole correction) then relaxed it for up to 12 steps, towards 0.12 eV/Å. Atoms tagged 0 stayed where the potentials put them, and those tagged 2 moved as one body. The undoped stacks' and crystalline oxides' values were calculated beforehand in the DFT code, with the same PAW files. A threshold shift is the vacuum step of a blank, which is the same stack with a layer of HfO₂, less this stack's.", "check_against_measurements": "This method missed its check: for six elements, differences between mean shifts were 0.32 V off, where 0.25 was allowed and predicting no change gives 0.44. That supports a large change's direction, and not its size. The other quantities are unchecked. Measured with Sc alone, in other stacks: −0.05 V for a whole film of its oxide, with fixed charge taken out (Adachi et al., ECS Transactions 11(4), 157, 2007). No measured shift was compared for V.", "limits": "There is no silicon channel, gate metal or fixed charge, and the layer was put at the interface by hand. The potentials have no explicit long-range electrostatics. PET-MAD's energies favour large dipoles more than r²SCAN's do, so it probably exaggerates differences between layers. The slab's free faces can set its gap. The melt's height is fixed by an assumed volume for each oxide, which the added thickness mostly repeats.", "note": "This is one small glass. Its step scatters from glass to glass by 0.6 to 1.2 V, depending on the layer, so only the mean of many is a prediction. A state's shares are as the DFT code divides it among the atoms, and another division would give other shares.", "zero_of_the_shifts": "The blank only adds HfO₂ to HfO₂, which should shift nothing, yet its vacuum step lies 0.26 ± 0.05 V from that of the stack with no layer, for an unknown cause. So the zero of these shifts is unsure by about that much, and those from the blank were mostly more negative than the measured ones. This layer's mean shift is negative from the blank and positive from the stack with no layer, so the calculation doesn't show which way it moves a threshold.", "threshold_shift_of_all_cells_V": {"mean": -0.127, "standard_error": 0.072, "cells": 121, "mean_from_the_stack_with_no_layer": 0.141}, "r2SCAN": {"vacuum_step_hafnia_less_silica_eV": -1.849, "slab_gap_eV": 2.159, "highest_filled_state_shares": {"Si": 0.0, "O": 0.95, "Hf": 0.05, "Sc": 0.0, "V": 0.0}, "lowest_empty_state_shares": {"Si": 0.01, "O": 0.25, "Hf": 0.03, "Sc": 0.01, "V": 0.71}, "threshold_shift_V": 0.156, "largest_force_left_eV_per_angstrom": 0.095, "dopants": {"Sc": {"effective_coordination_number": 4.69, "oxygen_bond_angstrom": 2.057, "share_of_its_oxygens_on_Si": 0.4, "share_of_its_oxygens_on_Hf": 0.3}, "V": {"effective_coordination_number": 3.76, "oxygen_bond_angstrom": 1.724, "share_of_its_oxygens_on_Si": 0.22, "share_of_its_oxygens_on_Hf": 0.48}}, "Si_O_Si_bridges": 43, "oxygens_on_one_Si": 10, "O_O_bonds": 0}, "structure_from_the_learned_potentials": {"cell_angstrom": [10.5, 10.5, 30.0], "elements": "Si O O O O O Si O O O O O Si Si O Si O O O Si O O O Si O Si Si Si O O Si Si O Si Si Si O O O Si Si O Si O O Si O O O O O Si O Si O O O O Si O Si O Si O O O O O O O O O O O O O O O Hf Hf O O O O O Hf Hf Hf Hf O O O O O O O Hf O Hf Hf O Hf O Hf Hf O O O O O Hf O O O O O O Hf O O O Hf O O Hf Hf O Hf O O Hf O Hf Hf O Hf O O O O O O Hf Hf O O O O O Sc O O V V O V O Sc O O O O O V O O V O V O", "tags": "11011111001111111000010010000111011000100000100000101010101000101110011111122212122121211121221121222221222111211212211212111112221221221112221111111111111111111111111111", "positions_angstrom": [[10.036, 1.813, 11.832], [1.069, 5.538, 13.132], [5.498, 1.942, 7.909], [5.404, 8.003, 12.052], [8.457, 0.839, 14.642], [3.729, 8.016, 9.887], [2.591, 6.936, 9.555], [4.062, 3.738, 13.525], [8.62, 5.064, 6.809], [3.021, 6.167, 8.116], [4.118, 1.311, 12.595], [7.199, 4.314, 11.295], [5.066, 8.571, 10.616], [7.053, 2.821, 11.826], [1.936, 8.103, 13.049], [8.614, 4.881, 15.336], [8.023, 6.782, 11.784], [2.45, 4.68, 5.906], [6.457, 4.384, 8.138], [3.416, 8.642, 6.37], [3.221, 0.674, 7.549], [8.282, 5.802, 9.335], [1.993, 8.897, 7.166], [6.089, 3.212, 7.087], [9.225, 4.667, 13.864], [8.752, 9.887, 7.431], [2.376, 6.126, 6.601], [6.188, 8.374, 7.921], [5.011, 3.895, 6.083], [3.626, 1.739, 10.006], [2.244, 6.528, 12.613], [4.671, 1.161, 11.082], [9.232, 0.253, 6.132], [8.293, 5.49, 10.912], [10.382, 4.537, 12.73], [0.744, 7.982, 7.693], [3.233, 3.182, 7.902], [9.786, 8.64, 7.604], [1.131, 7.592, 9.227], [7.53, 5.58, 7.925], [8.826, 3.444, 6.71], [0.48, 1.343, 7.749], [0.002, 1.269, 6.19], [3.533, 9.895, 5.34], [2.409, 6.204, 11.015], [3.462, 3.5, 6.302], [7.404, 2.807, 6.239], [4.726, 8.61, 7.304], [8.807, 0.345, 8.751], [3.287, 2.171, 5.396], [9.086, 6.954, 18.956], [3.953, 1.818, 8.451], [0.341, 2.968, 12.638], [2.821, 0.724, 5.943], [3.541, 6.228, 13.515], [9.991, 2.781, 5.783], [6.02, 2.028, 10.889], [9.069, 2.975, 8.252], [4.772, 2.32, 13.65], [6.768, 6.92, 7.503], [9.789, 1.638, 8.81], [0.836, 6.633, 6.763], [4.609, 5.173, 14.093], [7.237, 9.408, 7.257], [4.885, 10.156, 10.727], [10.437, 1.788, 10.275], [8.452, 2.074, 11.908], [3.229, 7.18, 5.689], [1.272, 0.677, 5.429], [9.764, 4.883, 11.281], [6.404, 2.555, 13.349], [6.25, 8.408, 9.522], [3.279, 2.324, 17.042], [8.841, 5.355, 21.029], [7.405, 3.863, 15.617], [10.037, 5.391, 24.611], [1.98, 5.397, 24.65], [7.548, 3.649, 22.842], [4.182, 0.358, 16.827], [0.832, 0.141, 24.231], [2.008, 0.124, 18.261], [10.074, 3.64, 22.654], [1.981, 8.89, 24.65], [3.936, 7.068, 18.976], [4.781, 5.403, 24.592], [2.57, 8.9, 19.161], [3.412, 8.896, 23.116], [10.132, 3.466, 20.491], [2.439, 1.809, 19.232], [3.644, 8.911, 20.889], [4.783, 1.902, 24.594], [0.926, 1.707, 20.541], [10.074, 7.143, 22.654], [4.823, 7.148, 22.633], [0.944, 9.172, 20.437], [6.199, 2.118, 20.654], [8.665, 5.398, 23.138], [0.209, 9.433, 14.918], [8.664, 1.899, 23.138], [0.832, 7.143, 24.232], [7.55, 7.15, 22.842], [6.073, 0.151, 24.226], [4.782, 8.9, 24.59], [2.443, 5.561, 19.416], [0.833, 3.642, 24.233], [2.294, 0.143, 22.832], [4.822, 3.646, 22.637], [3.432, 3.685, 19.165], [0.766, 3.113, 18.53], [8.389, 1.824, 17.164], [6.074, 3.65, 24.225], [2.887, 5.322, 17.432], [6.17, 8.85, 20.534], [7.222, 5.4, 24.655], [3.628, 1.901, 20.987], [2.296, 3.646, 22.835], [10.037, 8.899, 24.61], [10.009, 0.105, 20.572], [3.894, 8.96, 17.384], [1.984, 1.892, 24.65], [8.96, 1.862, 21.049], [6.074, 7.15, 24.222], [3.656, 5.459, 21.038], [8.836, 3.754, 18.943], [5.135, 7.248, 20.603], [7.896, 5.447, 19.256], [4.358, 0.632, 18.892], [3.413, 1.895, 23.118], [7.224, 1.902, 24.66], [7.546, 0.152, 22.844], [4.995, 3.602, 20.585], [7.222, 8.902, 24.656], [3.412, 5.398, 23.118], [5.417, 0.272, 20.554], [2.293, 7.146, 22.831], [8.664, 8.901, 23.136], [9.004, 8.873, 21.044], [0.279, 2.123, 16.17], [5.512, 3.732, 17.837], [4.821, 0.149, 22.637], [10.042, 1.892, 24.606], [10.072, 0.139, 22.651], [10.293, 7.304, 20.454], [7.048, 1.924, 15.556], [9.729, 4.536, 16.489], [5.786, 7.765, 15.632], [6.581, 6.552, 17.829], [10.222, 0.349, 12.544], [4.947, 1.723, 15.133], [6.84, 7.34, 13.161], [2.964, 10.095, 15.1], [8.204, 6.472, 15.508], [4.018, 3.894, 17.197], [8.013, 0.12, 17.896], [0.805, 5.227, 20.484], [9.409, 10.109, 13.93], [6.074, 5.607, 13.697], [4.02, 7.035, 16.809], [8.337, 8.926, 13.584], [7.871, 8.976, 17.046], [6.137, 5.392, 20.306], [1.387, 7.259, 19.004], [2.279, 7.629, 15.729], [1.896, 8.854, 14.689], [6.23, 0.506, 16.793], [7.155, 0.226, 19.258], [7.162, 7.48, 16.551], [4.491, 5.025, 15.73], [10.006, 2.959, 17.266], [9.573, 0.003, 18.53]]}, "structure_after_r2SCAN": {"cell_angstrom": [10.5, 10.5, 30.0], "elements": "Si O O O O O Si O O O O O Si Si O Si O O O Si O O O Si O Si Si Si O O Si Si O Si Si Si O O O Si Si O Si O O Si O O O O O Si O Si O O O O Si O Si O Si O O O O O O O O O O O O O O O Hf Hf O O O O O Hf Hf Hf Hf O O O O O O O Hf O Hf Hf O Hf O Hf Hf O O O O O Hf O O O O O O Hf O O O Hf O O Hf Hf O Hf O O Hf O Hf Hf O Hf O O O O O O Hf Hf O O O O O Sc O O V V O V O Sc O O O O O V O O V O V O", "tags": "11011111001111111000010010000111011000100000100000101010101000101110011111122212122121211121221121222221222111211212211212111112221221221112221111111111111111111111111111", "positions_angstrom": [[10.05, 1.78, 11.84], [1.09, 5.497, 13.118], [5.498, 1.942, 7.909], [5.424, 7.911, 12.029], [8.472, 0.78, 14.641], [3.724, 7.992, 9.888], [2.585, 6.919, 9.55], [4.067, 3.738, 13.555], [8.62, 5.064, 6.809], [3.021, 6.167, 8.116], [4.092, 1.33, 12.584], [7.21, 4.255, 11.272], [5.059, 8.53, 10.62], [7.062, 2.768, 11.818], [1.941, 8.068, 13.03], [8.571, 4.883, 15.306], [8.084, 6.709, 11.806], [2.45, 4.68, 5.906], [6.457, 4.384, 8.138], [3.416, 8.642, 6.37], [3.221, 0.674, 7.549], [8.284, 5.783, 9.338], [1.993, 8.897, 7.166], [6.089, 3.212, 7.087], [9.241, 4.654, 13.862], [8.752, 9.887, 7.431], [2.376, 6.126, 6.601], [6.188, 8.374, 7.921], [5.011, 3.895, 6.083], [3.644, 1.716, 10.005], [2.257, 6.495, 12.595], [4.668, 1.122, 11.088], [9.232, 0.253, 6.132], [8.315, 5.43, 10.906], [10.398, 4.494, 12.73], [0.744, 7.982, 7.693], [3.233, 3.182, 7.902], [9.786, 8.64, 7.604], [1.132, 7.587, 9.226], [7.53, 5.58, 7.925], [8.826, 3.444, 6.71], [0.48, 1.343, 7.749], [0.002, 1.269, 6.19], [3.533, 9.895, 5.34], [2.413, 6.169, 11.002], [3.462, 3.5, 6.302], [7.404, 2.807, 6.239], [4.726, 8.61, 7.304], [8.807, 0.345, 8.751], [3.287, 2.171, 5.396], [8.943, 6.975, 18.92], [3.953, 1.818, 8.451], [0.357, 2.922, 12.663], [2.821, 0.724, 5.943], [3.559, 6.214, 13.492], [9.991, 2.781, 5.783], [6.049, 1.939, 10.889], [9.069, 2.975, 8.252], [4.755, 2.313, 13.647], [6.768, 6.92, 7.503], [9.789, 1.638, 8.81], [0.836, 6.633, 6.763], [4.621, 5.174, 14.099], [7.237, 9.408, 7.257], [4.842, 10.101, 10.809], [10.434, 1.781, 10.28], [8.468, 2.043, 11.944], [3.229, 7.18, 5.689], [1.272, 0.677, 5.429], [9.779, 4.803, 11.272], [6.393, 2.519, 13.335], [6.242, 8.424, 9.521], [3.253, 2.393, 17.007], [8.703, 5.425, 21.006], [7.38, 3.834, 15.567], [9.896, 5.449, 24.599], [1.839, 5.455, 24.638], [7.407, 3.707, 22.83], [4.145, 0.39, 16.818], [0.691, 0.199, 24.219], [1.977, 0.166, 18.217], [9.934, 3.698, 22.642], [1.84, 8.948, 24.639], [3.801, 7.127, 18.975], [4.641, 5.461, 24.58], [2.447, 8.918, 19.136], [3.272, 8.953, 23.104], [10.018, 3.499, 20.472], [2.346, 1.847, 19.202], [3.503, 8.969, 20.868], [4.642, 1.96, 24.582], [0.814, 1.745, 20.503], [9.933, 7.201, 22.642], [4.682, 7.205, 22.622], [0.815, 9.22, 20.384], [6.088, 2.183, 20.688], [8.524, 5.456, 23.126], [0.221, 9.393, 14.921], [8.524, 1.956, 23.126], [0.692, 7.201, 24.221], [7.41, 7.208, 22.831], [5.932, 0.209, 24.214], [4.641, 8.958, 24.578], [2.319, 5.599, 19.392], [0.693, 3.7, 24.221], [2.153, 0.201, 22.821], [4.681, 3.704, 22.626], [3.311, 3.725, 19.153], [0.664, 3.139, 18.499], [8.304, 1.849, 17.158], [5.934, 3.708, 24.214], [2.849, 5.374, 17.413], [6.037, 8.905, 20.549], [7.081, 5.458, 24.643], [3.515, 1.936, 20.968], [2.156, 3.704, 22.824], [9.897, 8.957, 24.598], [9.891, 0.154, 20.559], [3.866, 9.002, 17.383], [1.843, 1.95, 24.638], [8.843, 1.913, 21.035], [5.934, 7.208, 24.211], [3.511, 5.518, 21.025], [8.728, 3.799, 18.928], [5.001, 7.311, 20.605], [7.756, 5.47, 19.244], [4.312, 0.732, 18.858], [3.273, 1.953, 23.107], [7.084, 1.96, 24.648], [7.406, 0.21, 22.832], [4.88, 3.658, 20.57], [7.081, 8.96, 24.644], [3.272, 5.456, 23.106], [5.302, 0.342, 20.553], [2.153, 7.204, 22.819], [8.524, 8.959, 23.125], [8.882, 8.923, 21.023], [0.163, 2.192, 16.109], [5.446, 3.842, 17.941], [4.68, 0.206, 22.625], [9.901, 1.95, 24.595], [9.932, 0.197, 22.639], [10.142, 7.347, 20.417], [7.04, 1.892, 15.5], [9.645, 4.589, 16.509], [5.784, 7.838, 15.589], [6.445, 6.608, 17.789], [10.243, 0.307, 12.537], [4.93, 1.706, 15.122], [6.877, 7.295, 13.145], [2.973, 10.08, 15.054], [8.141, 6.473, 15.471], [3.979, 3.961, 17.208], [7.913, 0.148, 17.897], [0.682, 5.246, 20.46], [9.434, 10.062, 13.922], [6.094, 5.571, 13.695], [4.046, 7.076, 16.83], [8.366, 8.883, 13.549], [7.839, 8.994, 17.051], [6.002, 5.458, 20.309], [1.244, 7.285, 18.993], [2.322, 7.628, 15.709], [1.916, 8.833, 14.66], [6.21, 0.512, 16.776], [7.048, 0.258, 19.258], [7.128, 7.508, 16.53], [4.504, 5.07, 15.742], [9.908, 2.989, 17.245], [9.492, 0.081, 18.514]]}, "run_times": ["melt and quench of 2 cells with the learned potential PET-MAD, 64 runs (170 atoms): 3,135 to 6,532 s each on 4 vCPUs (AMD EPYC).", "r²SCAN relaxation, 127 runs (170 atoms): 95 to 1,466 s each on 16 vCPUs (AMD EPYC, Intel Xeon).", "HSE06 single point, 4 runs (170 atoms): 606 to 835 s each on 16 vCPUs (AMD EPYC)."]}